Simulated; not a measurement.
{"formula": "YV6Sn4Ge2", "space_group": "P6/mmm", "property": "electric field gradients and quadrupole couplings", "method": {"name": "r²SCAN", "program": "dft", "known_error": "In our tests on 74 crystals, none a known magnet or with a U, 83 quadrupole couplings lay typically 10% from the measured ones, but small ones can be far off, and in four salts with nearly degenerate d orbitals Fe's Mössbauer splittings were mostly 1.6 to 3 times too large."}, "notes": ["The gradients are for atoms at rest. Vzz is the tensor's principal value of largest size. A coupling is the size of eQVzz/h, for the isotope's tabulated quadrupole moment Q (Stone, IAEA, INDC(NDS)-0833, 2021). A site's number counts its element's sites in the structure's order.", "Spin–orbit coupling is left out, which can move the gradients at and beside Sn. In our tests it moved some heavy elements' by next to nothing, and Bi's in Bi₂Se₃ by over half.", "The remaining notes are on the crystal's structure and ground state.", "r²SCAN puts grey tin, the reference for Sn, about 0.1 eV per atom too far below white tin, the metal (against the real difference in Mehl et al., arXiv:2010.07168). So a metal's formation energy can be about 0.1 eV too high for each Sn atom, as our fit to measured intermetallics also finds, with a wide scatter. That changes its energy above the hull only where elemental Sn is a competing phase."], "caution": "Some of these results are doubtful; see the notes after them.", "structure": {"cell": {"a": 5.442, "c": 8.932}, "sites": [["Y", "1a", 0, 0, 0], ["V", "6i", 0.5, 0, 0.2346], ["Sn", "2d", "1/3", "2/3", 0.5], ["Sn", "2e", 0, 0, 0.3359], ["Ge", "2c", "1/3", "2/3", 0]], "relaxed_in": "r²SCAN", "starting_structure": "a calculated one from the Open Quantum Materials Database"}, "values": {"sites": {"Y": {"Vzz_1e21_V_per_m2": -1.95, "asymmetry": 0.4}, "V": {"Vzz_1e21_V_per_m2": -4.22, "asymmetry": 0.86, "Vzz_axis": "at right angles to c", "isotope": "51V", "quadrupole_coupling_size_MHz": 5.3, "highest_NQR_line_MHz": 1.05}, "Sn1": {"Vzz_1e21_V_per_m2": -23.6, "asymmetry": 0.07}, "Sn2": {"Vzz_1e21_V_per_m2": 2.96, "asymmetry": 0.21}, "Ge": {"Vzz_1e21_V_per_m2": -12.6, "asymmetry": 0.0, "isotope": "73Ge", "quadrupole_coupling_size_MHz": 59.6, "highest_NQR_line_MHz": 9.94}}}, "ground_state": {"method": "r²SCAN", "program": "dft", "energy_above_hull_meV_per_atom": 14, "magnetic_order": "ferrimagnetic", "kind_of_order_is_decided_in_this_method": false}, "notes_on_the_results": {"notes": ["By Löwdin's projections, V's d orbitals hold 3.99 electrons, and dxy + dx²−y² − (dxz + dyz)/2 − dz² is −0.09, with z along the axis of Vzz. These counts move charge from anions to cations, so they compare only between sites with like neighbours, and to about 0.03 electron. A positive imbalance makes Vzz more positive, but uneven p orbitals, which aren't counted, often outweigh it.", "At Y, Sn1, Sn2 and Ge, a coarser mesh of k-points may change the gradient by up to a quarter, or by 0.04 × 10²¹ V/m² where it is small.", "The gradients are those of the magnetic state, whose order, uneven filling of the orbitals or slight distortion can give a site a gradient or an asymmetry that the structure's symmetry forbids. Where it makes a site's atoms differ, the largest is given. Vzz runs from −4.22 to −4.02 at V. An NQR line leaves out the hyperfine field of that order, which would split it.", "Where the asymmetry is near 1, Vzz's sign and axis say little.", "The remaining notes are on the crystal's structure and ground state.", "The magnetic order is undecided, since the lowest states are too close to rank with confidence. Only some starts reach its moments, and DFT often gives such a metal moments that the real one lacks, so this one's may not be real."]}, "run_times": {"this_property": ["r²SCAN single point with electric field gradients, 2 runs (13 atoms, spin-polarised): 48 s (384 k-points) and 2.0 min (864 k-points) on 16 vCPUs (AMD EPYC).", "r²SCAN single point (13 atoms, 600 k-points, spin-polarised): 2.0 min on 16 vCPUs (AMD EPYC).", "Together these used 77 vCPU-minutes."]}}